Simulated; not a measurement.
{"series": "on Si(100)-(2×1), with one H on each dimer atom: a precursor of Si binds at Si–H and loses OMe as MeOH", "what_changes": "the rest of the precursor", "about": "These values are gathered from the members' own records, and the series may have further members that aren't given here. A pair of members is compared in the methods that have both. The methods disagree on it if two put it in opposite orders, each by more than any stated margin, and it's otherwise too close to tell if one is within that margin. Signs are counted likewise. A percentage is null where the mean size is within the margin. Agreement between methods doesn't show that they're right.", "quantities": [{"quantity": "the barrier from the lowest earlier minimum on the surface to the saddle, in eV", "methods_and_checks": [{"for": ["Si(nPr)(OMe)₃", "SiPh(OMe)₃"], "about": "Plane-wave PAW DFT on slabs in the DFT code, with no zero-point terms. A learned potential proposed the structures, r²SCAN+rVV10 converged them, and any other method is a single point on those. This sort of step hasn't been checked against measurements. Where 17 of our saddles' energies from the gas were set against experiments, mostly for small molecules on silicon and metals, r²SCAN+rVV10 was off by 0.38 eV on average (70% of their mean size), and too low in 16. On the same structures the error was 0.30 eV (55%) in rev-vdW-DF2, 0.28 eV (51%) in RPBE. RPBE has no dispersion term, so can put a state that dispersion binds, as it does a large adsorbed molecule, far too high. The methods' agreement is therefore also counted without it."}, {"for": ["SiMe₃(OMe)"], "about": "Plane-wave PAW DFT on slabs in the DFT code, with no zero-point terms. A learned potential proposed the structures, r²SCAN+rVV10 converged them, and any other method is a single point on those. This sort of step hasn't been checked against measurements. Where 17 of our saddles' energies from the gas were set against experiments, mostly for small molecules on silicon and metals, r²SCAN+rVV10 was off by 0.38 eV on average (70% of their mean size), and too low in 16. On the same structures the error was 0.30 eV (55%) in rev-vdW-DF2, 0.28 eV (51%) in RPBE. RPBE has no dispersion term, so can put a state that dispersion binds, as it does a large adsorbed molecule, far too high. The methods' agreement is therefore also counted without it. A value “on a cluster” is a hybrid's on the slab, corrected to the named method on a cluster that is cut from it, and so isn't independent of that hybrid's."}], "members": [{"member": "Si(nPr)(OMe)₃", "r²SCAN+rVV10": 1.87, "HSE06-D3(BJ)": 1.77, "rev-vdW-DF2": 1.81, "RPBE": 2.26, "ωB97M-V": 1.97}, {"member": "SiMe₃(OMe)", "r²SCAN+rVV10": 1.98, "CCSD(T) on a cluster": 2.11, "HSE06-D3(BJ)": 1.85, "rev-vdW-DF2": 1.88, "RPBE": 2.21, "ωB97M-V": 2.08}, {"member": "SiPh(OMe)₃", "r²SCAN+rVV10": 1.87, "HSE06-D3(BJ)": 1.77, "rev-vdW-DF2": 1.79, "RPBE": 2.22, "ωB97M-V": 2.01}], "agreement": {"margin": 0.03, "all methods but RPBE and CCSD(T) on a cluster": {"on_each_member's_sign": {"agree": 3, "disagree": 0}, "on_each_pair's_order": {"agree": 2, "disagree": 0, "too_close_to_tell": 1}}, "all methods": {"on_each_member's_sign": {"agree": 3, "disagree": 0}, "on_each_pair's_order": {"agree": 0, "disagree": 2, "too_close_to_tell": 1}}, "HSE06-D3(BJ) against r²SCAN+rVV10": {"on_each_member's_sign": {"agree": 3, "disagree": 0}, "on_each_pair's_order": {"agree": 2, "disagree": 0, "too_close_to_tell": 1}, "mean_difference": -0.11, "mean_absolute_difference_as_percent_of_the_mean_size": 5.8, "mean_absolute_difference_in_changes_between_members_as_percent_of_their_mean_size": 27.3}, "rev-vdW-DF2 against r²SCAN+rVV10": {"on_each_member's_sign": {"agree": 3, "disagree": 0}, "on_each_pair's_order": {"agree": 2, "disagree": 0, "too_close_to_tell": 1}, "mean_difference": -0.08, "mean_absolute_difference_as_percent_of_the_mean_size": 4.2, "mean_absolute_difference_in_changes_between_members_as_percent_of_their_mean_size": 36.4}, "ωB97M-V against r²SCAN+rVV10": {"on_each_member's_sign": {"agree": 3, "disagree": 0}, "on_each_pair's_order": {"agree": 2, "disagree": 0, "too_close_to_tell": 1}, "mean_difference": 0.113, "mean_absolute_difference_as_percent_of_the_mean_size": 5.9, "mean_absolute_difference_in_changes_between_members_as_percent_of_their_mean_size": 36.4}, "RPBE against r²SCAN+rVV10": {"on_each_member's_sign": {"agree": 3, "disagree": 0}, "on_each_pair's_order": {"agree": 0, "disagree": 1, "too_close_to_tell": 2}, "mean_difference": 0.323, "mean_absolute_difference_as_percent_of_the_mean_size": 17.0, "mean_absolute_difference_in_changes_between_members_as_percent_of_their_mean_size": 145.5}}}, {"quantity": "the largest rise on the whole way from the reactants to the products, any desorption included, in eV", "methods_and_checks": [{"for": ["Si(nPr)(OMe)₃", "SiPh(OMe)₃"], "about": "Plane-wave PAW DFT on slabs in the DFT code, with no zero-point terms. A learned potential proposed the structures, r²SCAN+rVV10 converged them, and any other method is a single point on those. This sort of step hasn't been checked against measurements. Where 17 of our saddles' energies from the gas were set against experiments, mostly for small molecules on silicon and metals, r²SCAN+rVV10 was off by 0.38 eV on average (70% of their mean size), and too low in 16. On the same structures the error was 0.30 eV (55%) in rev-vdW-DF2, 0.28 eV (51%) in RPBE. RPBE has no dispersion term, so can put a state that dispersion binds, as it does a large adsorbed molecule, far too high. The methods' agreement is therefore also counted without it."}, {"for": ["SiMe₃(OMe)"], "about": "Plane-wave PAW DFT on slabs in the DFT code, with no zero-point terms. A learned potential proposed the structures, r²SCAN+rVV10 converged them, and any other method is a single point on those. This sort of step hasn't been checked against measurements. Where 17 of our saddles' energies from the gas were set against experiments, mostly for small molecules on silicon and metals, r²SCAN+rVV10 was off by 0.38 eV on average (70% of their mean size), and too low in 16. On the same structures the error was 0.30 eV (55%) in rev-vdW-DF2, 0.28 eV (51%) in RPBE. RPBE has no dispersion term, so can put a state that dispersion binds, as it does a large adsorbed molecule, far too high. The methods' agreement is therefore also counted without it. A value “on a cluster” is a hybrid's on the slab, corrected to the named method on a cluster that is cut from it, and so isn't independent of that hybrid's."}], "members": [{"member": "Si(nPr)(OMe)₃", "r²SCAN+rVV10": 1.87, "HSE06-D3(BJ)": 1.77, "rev-vdW-DF2": 1.81, "RPBE": 2.61, "ωB97M-V": 1.97}, {"member": "SiMe₃(OMe)", "r²SCAN+rVV10": 1.98, "CCSD(T) on a cluster": 2.11, "HSE06-D3(BJ)": 1.85, "rev-vdW-DF2": 1.88, "RPBE": 2.51, "ωB97M-V": 2.08}, {"member": "SiPh(OMe)₃", "r²SCAN+rVV10": 1.87, "HSE06-D3(BJ)": 1.77, "rev-vdW-DF2": 1.79, "RPBE": 2.61, "ωB97M-V": 2.01}], "agreement": {"margin": 0.03, "all methods but RPBE and CCSD(T) on a cluster": {"on_each_member's_sign": {"agree": 3, "disagree": 0}, "on_each_pair's_order": {"agree": 2, "disagree": 0, "too_close_to_tell": 1}}, "all methods": {"on_each_member's_sign": {"agree": 3, "disagree": 0}, "on_each_pair's_order": {"agree": 0, "disagree": 2, "too_close_to_tell": 1}}, "HSE06-D3(BJ) against r²SCAN+rVV10": {"on_each_member's_sign": {"agree": 3, "disagree": 0}, "on_each_pair's_order": {"agree": 2, "disagree": 0, "too_close_to_tell": 1}, "mean_difference": -0.11, "mean_absolute_difference_as_percent_of_the_mean_size": 5.8, "mean_absolute_difference_in_changes_between_members_as_percent_of_their_mean_size": 27.3}, "rev-vdW-DF2 against r²SCAN+rVV10": {"on_each_member's_sign": {"agree": 3, "disagree": 0}, "on_each_pair's_order": {"agree": 2, "disagree": 0, "too_close_to_tell": 1}, "mean_difference": -0.08, "mean_absolute_difference_as_percent_of_the_mean_size": 4.2, "mean_absolute_difference_in_changes_between_members_as_percent_of_their_mean_size": 36.4}, "ωB97M-V against r²SCAN+rVV10": {"on_each_member's_sign": {"agree": 3, "disagree": 0}, "on_each_pair's_order": {"agree": 2, "disagree": 0, "too_close_to_tell": 1}, "mean_difference": 0.113, "mean_absolute_difference_as_percent_of_the_mean_size": 5.9, "mean_absolute_difference_in_changes_between_members_as_percent_of_their_mean_size": 36.4}, "RPBE against r²SCAN+rVV10": {"on_each_member's_sign": {"agree": 3, "disagree": 0}, "on_each_pair's_order": {"agree": 0, "disagree": 2, "too_close_to_tell": 1}, "mean_difference": 0.67, "mean_absolute_difference_as_percent_of_the_mean_size": 35.1, "mean_absolute_difference_in_changes_between_members_as_percent_of_their_mean_size": 190.9}}}, {"quantity": "the saddle's energy from the gas, in eV", "methods_and_checks": [{"for": ["Si(nPr)(OMe)₃", "SiPh(OMe)₃"], "about": "Plane-wave PAW DFT on slabs in the DFT code, with no zero-point terms. A learned potential proposed the structures, r²SCAN+rVV10 converged them, and any other method is a single point on those. This sort of step hasn't been checked against measurements. Where 17 of our saddles' energies from the gas were set against experiments, mostly for small molecules on silicon and metals, r²SCAN+rVV10 was off by 0.38 eV on average (70% of their mean size), and too low in 16. On the same structures the error was 0.30 eV (55%) in rev-vdW-DF2, 0.28 eV (51%) in RPBE. RPBE has no dispersion term, so can put a state that dispersion binds, as it does a large adsorbed molecule, far too high. The methods' agreement is therefore also counted without it."}, {"for": ["SiMe₃(OMe)"], "about": "Plane-wave PAW DFT on slabs in the DFT code, with no zero-point terms. A learned potential proposed the structures, r²SCAN+rVV10 converged them, and any other method is a single point on those. This sort of step hasn't been checked against measurements. Where 17 of our saddles' energies from the gas were set against experiments, mostly for small molecules on silicon and metals, r²SCAN+rVV10 was off by 0.38 eV on average (70% of their mean size), and too low in 16. On the same structures the error was 0.30 eV (55%) in rev-vdW-DF2, 0.28 eV (51%) in RPBE. RPBE has no dispersion term, so can put a state that dispersion binds, as it does a large adsorbed molecule, far too high. The methods' agreement is therefore also counted without it. A value “on a cluster” is a hybrid's on the slab, corrected to the named method on a cluster that is cut from it, and so isn't independent of that hybrid's."}], "members": [{"member": "Si(nPr)(OMe)₃", "r²SCAN+rVV10": 1.38, "HSE06-D3(BJ)": 1.14, "rev-vdW-DF2": 1.3, "RPBE": 2.61, "ωB97M-V": 1.36}, {"member": "SiMe₃(OMe)", "r²SCAN+rVV10": 1.64, "CCSD(T) on a cluster": 1.69, "HSE06-D3(BJ)": 1.4, "rev-vdW-DF2": 1.53, "RPBE": 2.51, "ωB97M-V": 1.65}, {"member": "SiPh(OMe)₃", "r²SCAN+rVV10": 1.37, "HSE06-D3(BJ)": 1.08, "rev-vdW-DF2": 1.27, "RPBE": 2.61, "ωB97M-V": 1.37}], "agreement": {"margin": 0.03, "all methods but RPBE and CCSD(T) on a cluster": {"on_each_member's_sign": {"agree": 3, "disagree": 0}, "on_each_pair's_order": {"agree": 2, "disagree": 0, "too_close_to_tell": 1}}, "all methods": {"on_each_member's_sign": {"agree": 3, "disagree": 0}, "on_each_pair's_order": {"agree": 0, "disagree": 2, "too_close_to_tell": 1}}, "HSE06-D3(BJ) against r²SCAN+rVV10": {"on_each_member's_sign": {"agree": 3, "disagree": 0}, "on_each_pair's_order": {"agree": 2, "disagree": 0, "too_close_to_tell": 1}, "mean_difference": -0.257, "mean_absolute_difference_as_percent_of_the_mean_size": 17.5, "mean_absolute_difference_in_changes_between_members_as_percent_of_their_mean_size": 18.5}, "rev-vdW-DF2 against r²SCAN+rVV10": {"on_each_member's_sign": {"agree": 3, "disagree": 0}, "on_each_pair's_order": {"agree": 2, "disagree": 0, "too_close_to_tell": 1}, "mean_difference": -0.0967, "mean_absolute_difference_as_percent_of_the_mean_size": 6.6, "mean_absolute_difference_in_changes_between_members_as_percent_of_their_mean_size": 11.1}, "ωB97M-V against r²SCAN+rVV10": {"on_each_member's_sign": {"agree": 3, "disagree": 0}, "on_each_pair's_order": {"agree": 2, "disagree": 0, "too_close_to_tell": 1}, "mean_difference": -0.00333, "mean_absolute_difference_as_percent_of_the_mean_size": 0.7, "mean_absolute_difference_in_changes_between_members_as_percent_of_their_mean_size": 11.1}, "RPBE against r²SCAN+rVV10": {"on_each_member's_sign": {"agree": 3, "disagree": 0}, "on_each_pair's_order": {"agree": 0, "disagree": 2, "too_close_to_tell": 1}, "mean_difference": 1.11, "mean_absolute_difference_as_percent_of_the_mean_size": 76.1, "mean_absolute_difference_in_changes_between_members_as_percent_of_their_mean_size": 137.0}}}, {"quantity": "the adsorption energy, in eV", "methods_and_checks": [{"for": ["Si(nPr)(OMe)₃", "SiPh(OMe)₃"], "about": "Plane-wave PAW DFT on slabs in the DFT code, with no zero-point terms. A learned potential proposed the structures, r²SCAN+rVV10 converged them, and any other method is a single point on those. This sort of step hasn't been checked against measurements. Where 17 of our saddles' energies from the gas were set against experiments, mostly for small molecules on silicon and metals, r²SCAN+rVV10 was off by 0.38 eV on average (70% of their mean size), and too low in 16. On the same structures the error was 0.30 eV (55%) in rev-vdW-DF2, 0.28 eV (51%) in RPBE. RPBE has no dispersion term, so can put a state that dispersion binds, as it does a large adsorbed molecule, far too high. The methods' agreement is therefore also counted without it."}, {"for": ["SiMe₃(OMe)"], "about": "Plane-wave PAW DFT on slabs in the DFT code, with no zero-point terms. A learned potential proposed the structures, r²SCAN+rVV10 converged them, and any other method is a single point on those. This sort of step hasn't been checked against measurements. Where 17 of our saddles' energies from the gas were set against experiments, mostly for small molecules on silicon and metals, r²SCAN+rVV10 was off by 0.38 eV on average (70% of their mean size), and too low in 16. On the same structures the error was 0.30 eV (55%) in rev-vdW-DF2, 0.28 eV (51%) in RPBE. RPBE has no dispersion term, so can put a state that dispersion binds, as it does a large adsorbed molecule, far too high. The methods' agreement is therefore also counted without it. A value “on a cluster” is a hybrid's on the slab, corrected to the named method on a cluster that is cut from it, and so isn't independent of that hybrid's."}], "members": [{"member": "Si(nPr)(OMe)₃", "r²SCAN+rVV10": -0.48, "HSE06-D3(BJ)": -0.63, "rev-vdW-DF2": -0.5, "RPBE": 0.35, "ωB97M-V": -0.6}, {"member": "SiMe₃(OMe)", "r²SCAN+rVV10": -0.34, "CCSD(T) on a cluster": -0.42, "HSE06-D3(BJ)": -0.45, "rev-vdW-DF2": -0.35, "RPBE": 0.3, "ωB97M-V": -0.43}, {"member": "SiPh(OMe)₃", "r²SCAN+rVV10": -0.51, "HSE06-D3(BJ)": -0.69, "rev-vdW-DF2": -0.53, "RPBE": 0.39, "ωB97M-V": -0.64}], "agreement": {"margin": 0.03, "all methods but RPBE and CCSD(T) on a cluster": {"on_each_member's_sign": {"agree": 3, "disagree": 0}, "on_each_pair's_order": {"agree": 2, "disagree": 0, "too_close_to_tell": 1}}, "all methods": {"on_each_member's_sign": {"agree": 0, "disagree": 3}, "on_each_pair's_order": {"agree": 0, "disagree": 3}}, "HSE06-D3(BJ) against r²SCAN+rVV10": {"on_each_member's_sign": {"agree": 3, "disagree": 0}, "on_each_pair's_order": {"agree": 2, "disagree": 0, "too_close_to_tell": 1}, "mean_difference": -0.147, "mean_absolute_difference_as_percent_of_the_mean_size": 33.1, "mean_absolute_difference_in_changes_between_members_as_percent_of_their_mean_size": 41.2}, "rev-vdW-DF2 against r²SCAN+rVV10": {"on_each_member's_sign": {"agree": 3, "disagree": 0}, "on_each_pair's_order": {"agree": 2, "disagree": 0, "too_close_to_tell": 1}, "mean_difference": -0.0167, "mean_absolute_difference_as_percent_of_the_mean_size": 3.8, "mean_absolute_difference_in_changes_between_members_as_percent_of_their_mean_size": 5.9}, "ωB97M-V against r²SCAN+rVV10": {"on_each_member's_sign": {"agree": 3, "disagree": 0}, "on_each_pair's_order": {"agree": 2, "disagree": 0, "too_close_to_tell": 1}, "mean_difference": -0.113, "mean_absolute_difference_as_percent_of_the_mean_size": 25.6, "mean_absolute_difference_in_changes_between_members_as_percent_of_their_mean_size": 23.5}, "RPBE against r²SCAN+rVV10": {"on_each_member's_sign": {"agree": 0, "disagree": 3}, "on_each_pair's_order": {"agree": 0, "disagree": 2, "too_close_to_tell": 1}, "mean_difference": 0.79, "mean_absolute_difference_as_percent_of_the_mean_size": 178.2, "mean_absolute_difference_in_changes_between_members_as_percent_of_their_mean_size": 152.9}}}, {"quantity": "the reaction energy, in eV", "methods_and_checks": [{"for": ["Si(nPr)(OMe)₃", "SiPh(OMe)₃"], "about": "Plane-wave PAW DFT on slabs in the DFT code, with no zero-point terms. A learned potential proposed the structures, r²SCAN+rVV10 converged them, and any other method is a single point on those. This sort of step hasn't been checked against measurements. Where 17 of our saddles' energies from the gas were set against experiments, mostly for small molecules on silicon and metals, r²SCAN+rVV10 was off by 0.38 eV on average (70% of their mean size), and too low in 16. On the same structures the error was 0.30 eV (55%) in rev-vdW-DF2, 0.28 eV (51%) in RPBE. RPBE has no dispersion term, so can put a state that dispersion binds, as it does a large adsorbed molecule, far too high. The methods' agreement is therefore also counted without it."}, {"for": ["SiMe₃(OMe)"], "about": "Plane-wave PAW DFT on slabs in the DFT code, with no zero-point terms. A learned potential proposed the structures, r²SCAN+rVV10 converged them, and any other method is a single point on those. This sort of step hasn't been checked against measurements. Where 17 of our saddles' energies from the gas were set against experiments, mostly for small molecules on silicon and metals, r²SCAN+rVV10 was off by 0.38 eV on average (70% of their mean size), and too low in 16. On the same structures the error was 0.30 eV (55%) in rev-vdW-DF2, 0.28 eV (51%) in RPBE. RPBE has no dispersion term, so can put a state that dispersion binds, as it does a large adsorbed molecule, far too high. The methods' agreement is therefore also counted without it. A value “on a cluster” is a hybrid's on the slab, corrected to the named method on a cluster that is cut from it, and so isn't independent of that hybrid's."}], "members": [{"member": "Si(nPr)(OMe)₃", "r²SCAN+rVV10": 0.62, "HSE06-D3(BJ)": 0.3, "rev-vdW-DF2": 0.5, "RPBE": 1.22, "ωB97M-V": 0.53}, {"member": "SiMe₃(OMe)", "r²SCAN+rVV10": 0.67, "CCSD(T) on a cluster": 0.6, "HSE06-D3(BJ)": 0.35, "rev-vdW-DF2": 0.57, "RPBE": 0.95, "ωB97M-V": 0.64}, {"member": "SiPh(OMe)₃", "r²SCAN+rVV10": 0.61, "HSE06-D3(BJ)": 0.25, "rev-vdW-DF2": 0.48, "RPBE": 1.16, "ωB97M-V": 0.53}], "agreement": {"margin": 0.03, "all methods but RPBE and CCSD(T) on a cluster": {"on_each_member's_sign": {"agree": 3, "disagree": 0}, "on_each_pair's_order": {"agree": 2, "disagree": 0, "too_close_to_tell": 1}}, "all methods": {"on_each_member's_sign": {"agree": 3, "disagree": 0}, "on_each_pair's_order": {"agree": 0, "disagree": 2, "too_close_to_tell": 1}}, "HSE06-D3(BJ) against r²SCAN+rVV10": {"on_each_member's_sign": {"agree": 3, "disagree": 0}, "on_each_pair's_order": {"agree": 2, "disagree": 0, "too_close_to_tell": 1}, "mean_difference": -0.333, "mean_absolute_difference_as_percent_of_the_mean_size": 52.6, "mean_absolute_difference_in_changes_between_members_as_percent_of_their_mean_size": 66.7}, "rev-vdW-DF2 against r²SCAN+rVV10": {"on_each_member's_sign": {"agree": 3, "disagree": 0}, "on_each_pair's_order": {"agree": 2, "disagree": 0, "too_close_to_tell": 1}, "mean_difference": -0.117, "mean_absolute_difference_as_percent_of_the_mean_size": 18.4, "mean_absolute_difference_in_changes_between_members_as_percent_of_their_mean_size": 50.0}, "ωB97M-V against r²SCAN+rVV10": {"on_each_member's_sign": {"agree": 3, "disagree": 0}, "on_each_pair's_order": {"agree": 2, "disagree": 0, "too_close_to_tell": 1}, "mean_difference": -0.0667, "mean_absolute_difference_as_percent_of_the_mean_size": 10.5, "mean_absolute_difference_in_changes_between_members_as_percent_of_their_mean_size": 100.0}, "RPBE against r²SCAN+rVV10": {"on_each_member's_sign": {"agree": 3, "disagree": 0}, "on_each_pair's_order": {"agree": 0, "disagree": 2, "too_close_to_tell": 1}, "mean_difference": 0.477, "mean_absolute_difference_as_percent_of_the_mean_size": 75.3, "mean_absolute_difference_in_changes_between_members_as_percent_of_their_mean_size": 533.3}}}]}